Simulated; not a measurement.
{"title": "B(CH₃)₃(g) → B(CH₃)₂* + CH₃*, at the two atoms of one dimer (bare Si and bare Si) on otherwise H-covered 3C-SiC(001)-2×1", "sort": "dissociative adsorption", "process": "epitaxy on 3C-SiC from the vapour, or its doping, pretreatment or contamination", "equation": "B(CH₃)₃(g) → B(CH₃)₂* + CH₃*", "surface": "H-covered 3C-SiC(001)-2×1: rows of dimers, eight to a cell, on the face that ends in Si. Each dangling bond bears H, except at the reacting site. The site is the two atoms of one dimer (Si and Si), which are bare. What it costs to uncover a site isn't counted. In the equation, * marks a group on the surface.", "molecules": ["trimethylborane"], "series": [{"series": "dissociative adsorption, as the crystal changes (reaction: B(CH₃)₃(g) → B(CH₃)₂* + CH₃*; face: (001)-2×1; cover of the other sites: H; site: the two atoms of one dimer)", "what_changes": "the crystal", "here": "3C-SiC, at the two atoms of one dimer (bare Si and bare Si)"}, {"series": "dissociative adsorption, as the reaction changes (crystal: 3C-SiC; face: (001)-2×1; cover of the other sites: H; at the two atoms of one dimer (bare Si and bare Si))", "what_changes": "the reaction", "here": "B(CH₃)₃(g) → B(CH₃)₂* + CH₃*"}], "method": {"slab": "The slab has 7 atomic layers, and was built at the bulk's r²SCAN+rVV10 lattice constants. Its lowest two layers are held, as is the underside's ending of H on dimers. The top's reconstruction and cover were chosen, and weren't tested against others. For this record DFT relaxed all but the 48 held atoms of the slab's 142 (Si₆₄C₄₈H₃₀), in a periodic cell of 12.31 by 12.31 Å at 90° (1.52 nm²) that is 25 Å high.", "dft": "Plane-wave PAW DFT in our DFT code, with a cutoff of 510 eV (around which the plane waves fade out), a 2×2 mesh of k-points shifted from Γ by 0.5 and 0.5 of a step, Gaussian smearing of 0.02 eV and a dipole correction. Each gas is one molecule in a box, at the same cutoff. Structures were converged on r²SCAN+rVV10's own forces, to 0.03 eV/Å unless a doubt says otherwise, by our optimiser, in which a learned potential only chooses the next point. Each energy is then a single point with a search for lower electronic states, magnetic ones included. The values in HSE06-D3(BJ), rev-vdW-DF2 and RPBE are such single points on r²SCAN+rVV10's structures, and not those methods' own minima or saddles. RPBE has no dispersion term, so can put a state that dispersion binds, as it does a large adsorbed molecule, far too high.", "search": "Paths were searched with the potential PET-MAD (PET-MAD-S 1.6, learned from r²SCAN without spin), with D3(BJ) added. From 2 choices of reacting atoms it relaxed 96 poses with the bonds half made, tried to climb from 3 of them to saddles, and drove the bonds from 10 other starts, and found 12 paths, repeats included. 3 of the lowest paths were then tried in DFT. The record gives one that runs downhill from the gas if there is one, and otherwise the lowest, preferring those without side reactions. Each saddle has a negative curvature in DFT, and was followed down on both sides. A lower path, or another reaction altogether, may exist. Any barrier between the gas and the path's start wasn't searched for in DFT.", "zero_point_terms": "They are harmonic, from the vibrations of 15 atoms at and around the reacting bonds, with all the others held. Each is for r²SCAN+rVV10's own states, and needn't suit a method whose value is between others. None is given for a value whose free molecule isn't wholly among those atoms.", "warnings": "The optimiser's points go through the program's interface for dynamics, which can warn of a trajectory's energy whenever the search jumps to an unrelated structure. A real change of electronic state at a given structure shows against its single point, and is then listed as a doubt."}, "known_errors": ["This sort of step missed our check against measurements. Against 3 measured activation energies of hydrides' and HCl's sticking on Si(001) and Ge(001), with zero-point terms added and the lowest of our mechanisms for each, r²SCAN+rVV10 was off by 0.33 eV on average (98% of their mean size), and too low in each. On the same structures the error was 0.26 eV (77%) in HSE06-D3(BJ), 0.21 eV (62%) in rev-vdW-DF2, 0.19 eV (57%) in RPBE. An apparent activation energy of sticking is only a rough measure of the saddle's energy from the gas.", "In 94 random steps of this kind, a second search with two to four times the tries found a path more than 0.1 eV lower, or one with no barrier, in 6, where barriers averaged 1.0 eV. Six slower ones hadn't ended, and neither search can find a mechanism that wasn't among its routes.", "On our structures, mostly of non-metals, VASP's single points repeated 133 of r²SCAN+rVV10's barriers to 0.008 eV on average (1% of their mean size), and 159 reaction energies to 0.012 eV (1%). A finer k-mesh moved such values by under 0.01 eV on average (under 1%), and by 0.17 eV at most.", "Energies are electronic ones, extrapolated to no smearing, with no zero-point, thermal or entropy terms and no spin–orbit coupling. They hold for this slab and coverage, and the slab's size wasn't varied for this case."], "doubts": ["Some of these results are doubtful; see the notes after them."], "reacting_bonds": {"site_and_mechanism": "B(CH₃)₂ goes to a surface Si atom and CH₃ to the other", "bonds_to_form": ["B143–Si12", "C144–Si11"], "bonds_to_break": ["B143–C144"]}, "outcome": "One saddle was found on the path.", "values": [{"quantity": "barrier", "definition": "The energy of the saddle less that of the adsorbed complex. The path itself starts 0.10 eV above the latter, and no barrier between those two was calculated.", "eV": null}, {"quantity": "saddle's energy from the gas", "definition": "The energy of the saddle less that of the reactants apart. It's negative where the saddle lies below the gas's level.", "eV": null}, {"quantity": "reverse barrier", "definition": "The energy of the saddle less that of intermediate 1.", "eV": {"r²SCAN+rVV10": 2.28, "HSE06-D3(BJ)": 2.32, "rev-vdW-DF2": 2.02, "RPBE": 1.89}, "agreement": "The slab's 3 methods with dispersion span 0.30 eV, or 13% of r²SCAN+rVV10's value.", "zero_point_term_to_add_eV": {"r²SCAN+rVV10": -0.07}}, {"quantity": "largest rise", "definition": "Each method's own largest rise from one state to a later one, between the reactants and the products, among the states that it calculated. In r²SCAN+rVV10 it's from the adsorbed complex to the saddle.", "eV": null}, {"quantity": "adsorption energy", "definition": "The energy of the adsorbed complex less that of the reactants apart. It's negative where the gas binds. In that state Si12–B143 formed already, though none of the step's bonds has parted. Only places near the reacting sites were searched.", "eV": {"r²SCAN+rVV10": -0.55, "HSE06-D3(BJ)": -0.73, "rev-vdW-DF2": -0.53, "RPBE": 0.41}, "agreement": "The slab's 3 methods with dispersion agree on the sign, and span 0.20 eV, or 36% of r²SCAN+rVV10's value. RPBE, without dispersion, has the opposite sign to r²SCAN+rVV10."}, {"quantity": "reaction energy", "definition": "The energy of the path's end less that of the reactants apart. It's negative where the step releases energy. The product is the minimum in which this path ends, and may not be the lowest.", "eV": {"r²SCAN+rVV10": -2.72, "HSE06-D3(BJ)": -2.94, "rev-vdW-DF2": -2.4, "RPBE": -1.4}, "agreement": "The slab's 3 methods with dispersion agree on the sign, and span 0.54 eV, or 20% of r²SCAN+rVV10's value. RPBE, without dispersion, has the same sign as r²SCAN+rVV10."}], "notes": ["Where two minima follow each other on the path, the saddle between them wasn't located. They can differ in conformation or in bonding.", "No rate is given, since the barrier or the vibrations that were calculated don't support one.", "HSE06-D3(BJ)'s values are less sure, since the program warned of the surface before the step (dispersion reference change)."], "states": {"about": "All of these are r²SCAN+rVV10's, unless a key names another method. An atom's number is its place in the cell, and a bonded neighbour is any atom within about 1.3 times the sum of the covalent radii, which at a saddle can be a mere contact. Energies count from the surface before the step, with any arriving gas far away. An imaginary wavenumber is from DFT's curvature along a direction that the optimiser's model gave, so its size is a lower limit. Stiff vibrations are the harmonic ones above 1300 cm⁻¹, of the atoms around the reacting bonds alone. Bader's charges are left out where their basins were doubtful, and on a slab with covalent bonds between like atoms, where their signs can mislead. Löwdin's are on another scale, and are too positive by the electrons that their orbitals miss, as their mean shows. A slab's gap and edges are those of the whole thin slab at its k-points, surface states and underside included, so they aren't the material's own. Those points omit Γ, so they can overstate even the slab's gap, and serve only to compare states. Where a molecule has no bound empty level, its LUMO is a state of its box. The dipole is the whole cell's, and is positive where its positive end is on top.", "in_order": [{"state": "the surface before the step", "is": "a minimum", "bonded_neighbours_Å": {"Si11": "C23 1.99, C27 1.99, Si12 2.37", "Si12": "C24 1.83, C28 1.83, Si11 2.37"}, "loewdin_charges_e": {"Si11": 0.19, "Si12": 0.81, "mean of all atoms": 0.04}, "gap_eV": {"r²SCAN+rVV10": 1.06, "HSE06-D3(BJ)": 1.6}, "band_edges_from_the_vacuum_eV": {"r²SCAN+rVV10": {"highest_filled": -4.86, "lowest_empty": -3.8}, "HSE06-D3(BJ)": {"highest_filled": -5.11, "lowest_empty": -3.51}}, "dipole_e_Å": 0.04}, {"state": "the arriving gas", "is": "a molecule of BC₃H₉", "lengths_Å": {"B143–C144": 1.57}, "stiff_vibrations_per_cm": [1317, 1442, 1470, 2993, 3061, 3101], "bonded_neighbours_Å": {"B143": "C152 1.57, C148 1.57, C144 1.57", "C144": "H146 1.09, H147 1.09, H145 1.10, B143 1.57"}, "loewdin_charges_e": {"B143": 0.45, "C144": -0.63, "mean of all atoms": 0.03}, "homo_lumo_gap_eV": {"r²SCAN+rVV10": 6.68, "HSE06-D3(BJ)": 7.56}}, {"state": "the adsorbed complex", "is": "a minimum off the path, the lowest that was found with the gas whole, which may lie at another site", "energy_eV": -0.55, "lengths_Å": {"B143–C144": 1.63, "B143–Si12": 2.18, "H146–Si11": 2.45}, "stiff_vibrations_per_cm": [1399, 1449, 2754, 3002, 3072], "bonded_neighbours_Å": {"Si11": "C27 1.83, C23 1.83, Si12 2.37", "Si12": "C28 1.97, C24 1.97, B143 2.18, Si11 2.37", "B143": "C152 1.62, C148 1.62, C144 1.63, Si12 2.18", "C144": "H147 1.09, H145 1.10, H146 1.12, B143 1.63", "H146": "C144 1.12"}, "loewdin_charges_e": {"Si11": 0.83, "Si12": 0.56, "B143": -0.01, "C144": -0.55, "H146": 0.12, "mean of all atoms": 0.04}, "gap_eV": {"r²SCAN+rVV10": 1.46, "HSE06-D3(BJ)": 2.1}, "dipole_e_Å": -0.31}, {"state": "the path's start", "is": "a minimum", "energy_eV": -0.45, "lengths_Å": {"B143–Si12": 3.28, "C144–Si11": 2.85, "B143–C144": 1.59}}, {"state": "the saddle", "is": "a saddle", "energy_eV": -0.43, "lengths_Å": {"B143–Si12": 2.89, "C144–Si11": 2.54, "B143–C144": 1.61}, "angles_deg": {"C144–B143–Si12": 97, "B143–C144–Si11": 98}, "imaginary_wavenumber_per_cm": 50, "stiff_vibrations_per_cm": [1424, 1465, 2918, 2959, 2981], "bonded_neighbours_Å": {"Si11": "C27 1.84, C23 1.84, Si12 2.34", "Si12": "C24 1.98, C28 1.98, Si11 2.34", "B143": "C148 1.57, C152 1.57, C144 1.61", "C144": "H147 1.10, H146 1.10, H145 1.10, B143 1.61"}, "loewdin_charges_e": {"Si11": 0.88, "Si12": 0.24, "B143": 0.29, "C144": -0.6, "mean of all atoms": 0.04}, "gap_eV": {"r²SCAN+rVV10": 1.64, "HSE06-D3(BJ)": 2.13}, "dipole_e_Å": 0.15}, {"state": "intermediate 1", "is": "a minimum", "energy_eV": -2.72, "lengths_Å": {"B143–Si12": 2.04, "C144–Si11": 1.89, "B143–C144": 3.59}, "stiff_vibrations_per_cm": [1444, 1453, 3036, 3109, 3128], "bonded_neighbours_Å": {"Si11": "C144 1.89, C27 1.89, C23 1.90, Si12 2.40", "Si12": "C28 1.91, C24 1.91, B143 2.04, Si11 2.40", "B143": "C148 1.57, C152 1.57, Si12 2.04", "C144": "H146 1.09, H147 1.09, H145 1.09, Si11 1.89"}, "loewdin_charges_e": {"Si11": 0.83, "Si12": 0.59, "B143": 0.13, "C144": -0.74, "mean of all atoms": 0.04}, "gap_eV": {"r²SCAN+rVV10": 2.48, "HSE06-D3(BJ)": 3.03}, "dipole_e_Å": 0.35}, {"state": "the path's end", "is": "a minimum", "energy_eV": -2.72, "lengths_Å": {"B143–Si12": 2.04, "C144–Si11": 1.89, "B143–C144": 3.6}, "stiff_vibrations_per_cm": [1445, 1454, 3034, 3111, 3129], "bonded_neighbours_Å": {"Si11": "C144 1.89, C23 1.89, C27 1.90, Si12 2.40", "Si12": "C24 1.91, C28 1.91, B143 2.04, Si11 2.40", "B143": "C152 1.57, C148 1.57, Si12 2.04", "C144": "H147 1.09, H146 1.09, H145 1.09, Si11 1.89"}, "loewdin_charges_e": {"Si11": 0.83, "Si12": 0.59, "B143": 0.14, "C144": -0.74, "mean of all atoms": 0.04}, "gap_eV": {"r²SCAN+rVV10": 2.48, "HSE06-D3(BJ)": 3.03}, "dipole_e_Å": 0.35}]}, "structures": {"about": "Positions in Å of the reacting groups and the atoms that hold them, with the vacuum along +z. The slab is periodic in its plane, so two bonded atoms may be printed a cell apart. The minima and saddles are r²SCAN+rVV10's.", "the path's start": "Si11 6.74 6.16 13.55; Si12 9.05 6.16 13.99; C23 6.16 4.60 12.77; C24 9.22 4.60 12.76; C27 6.16 7.71 12.77; C28 9.22 7.71 12.76; B143 7.57 6.16 16.91; C144 6.09 6.16 16.33; H145 5.40 6.16 17.19; H146 5.81 7.06 15.78; H147 5.81 5.25 15.78; C148 8.20 7.52 17.37; H149 7.86 7.68 18.41; H150 9.29 7.51 17.40; H151 7.86 8.39 16.81; C152 8.20 4.80 17.37; H153 7.86 3.92 16.81; H154 9.29 4.80 17.40; H155 7.86 4.64 18.41", "the saddle": "Si11 6.71 6.16 13.57; Si12 9.01 6.16 13.98; C23 6.16 4.60 12.77; C24 9.22 4.60 12.77; C27 6.16 7.71 12.77; C28 9.22 7.71 12.77; B143 7.76 6.15 16.58; C144 6.24 6.15 16.07; H145 5.58 6.16 16.96; H146 5.89 7.06 15.55; H147 5.89 5.23 15.56; C148 8.31 7.51 17.15; H149 7.91 7.59 18.18; H150 9.39 7.55 17.24; H151 7.96 8.41 16.63; C152 8.31 4.80 17.16; H153 7.97 3.90 16.64; H154 9.40 4.77 17.24; H155 7.92 4.72 18.18", "the path's end": "Si11 6.52 6.14 13.84; Si12 8.92 6.15 13.86; C23 6.18 4.61 12.78; C24 9.23 4.61 12.78; C27 6.17 7.69 12.79; C28 9.22 7.70 12.78; B143 9.41 6.21 15.84; C144 5.82 6.08 15.59; H145 6.63 5.90 16.30; H146 5.33 7.01 15.87; H147 5.10 5.27 15.71; C148 8.88 7.41 16.71; H149 8.50 7.03 17.66; H150 9.75 8.03 16.97; H151 8.14 8.08 16.27; C152 10.05 5.05 16.67; H153 9.22 4.42 17.01; H154 10.75 4.40 16.16; H155 10.52 5.44 17.58"}, "notes_on_the_results": {"doubts": ["Another proposed path, which might be lower, came to nothing in DFT. The path has a hump, at which no saddle was found."]}, "run_times": ["relaxations with the learned potential PET-MAD and D3(BJ) (142 atoms): 204 s on 8 vCPUs (AMD EPYC).", "search for the step's paths with the learned potential PET-MAD and D3(BJ) (155 atoms): 3,077 s on 16 vCPUs (AMD EPYC).", "r²SCAN+rVV10 relaxation in our DFT code, with the learned potential PET-MAD choosing the steps, 4 runs (142 to 155 atoms): 131 to 206 s each on 16 vCPUs (AMD EPYC, Intel Xeon).", "r²SCAN+rVV10 single point in our DFT code, with a search for lower electronic states, 8 runs (142 to 155 atoms): 103 to 606 s each on 16 vCPUs (AMD EPYC, Intel Xeon).", "r²SCAN+rVV10 relaxation of a molecule in our DFT code, with the learned potential PET-MAD choosing the steps (13 atoms): 23 s on 8 vCPUs (AMD EPYC).", "r²SCAN+rVV10 single point of a molecule in our DFT code, with a search for lower electronic states (13 atoms): 23 s on 8 vCPUs (AMD EPYC).", "r²SCAN+rVV10 search for saddles and their ends in our DFT code, with the learned potential PET-MAD choosing the steps (155 atoms): 7,389 s on 16 vCPUs (AMD EPYC).", "rev-vdW-DF2 single point of a molecule in our DFT code, with a search for lower electronic states (13 atoms): 14 s on 8 vCPUs (AMD EPYC).", "RPBE single point of a molecule in our DFT code, with a search for lower electronic states (13 atoms): 8 s on 8 vCPUs (AMD EPYC).", "HSE06-D3(BJ) single point of a molecule in our DFT code, with a search for lower electronic states (13 atoms): 18 s on 8 vCPUs (AMD EPYC).", "rev-vdW-DF2 single point in our DFT code, with a search for lower electronic states (142 atoms): 104 s on 16 vCPUs (AMD EPYC).", "RPBE single point in our DFT code, with a search for lower electronic states (142 atoms): 100 s on 16 vCPUs (AMD EPYC).", "HSE06-D3(BJ) single point in our DFT code, with a search for lower electronic states (142 atoms): 22 s on one H100.", "rev-vdW-DF2 single points on 4 structures in our DFT code, with a search for lower electronic states (155 atoms): 687 s on 16 vCPUs (Intel Xeon).", "RPBE single points on 4 structures in our DFT code, with a search for lower electronic states (155 atoms): 566 s on 16 vCPUs (Intel Xeon).", "HSE06-D3(BJ) single points on 4 structures in our DFT code, with a search for lower electronic states (155 atoms): 97 s on one H100.", "r²SCAN+rVV10 force constants by finite differences in our DFT code, 5 runs (142 to 155 atoms): 670 to 3,623 s each on 16 vCPUs (AMD EPYC, Intel Xeon).", "r²SCAN+rVV10 force constants by finite differences in our DFT code (13 atoms): 209 s on 8 vCPUs (AMD EPYC)."]}